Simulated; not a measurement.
{"formula": "La8RuIr2Pd", "space_group": "P2/m", "property": "relaxed structure and formation energy", "method": {"name": "r²SCAN", "program": "our DFT code", "known_error": "On alloys and other crystals with few anions or none in our tests, it missed measured formation enthalpies by 0.05 eV per atom and volumes by 1.5% on average. Its competing phases and elements may have used any of our builds. Put on one zero, their energies agreed within 0.13 meV per atom in nine of ten, but about one magnetic run in fifty ended in another state."}, "notes": ["A learned potential took the relaxation's first steps, and DFT finished it. No distortion of lower symmetry was looked for, except any that an order of spins or orbitals brings, so the crystal may be unstable against one.", "The values with spin–orbit coupling rest on a further run, with no atom moved. All the others leave it out. In our tests on six compounds, our DFT code and VASP differed by 0.01 eV per atom on average in the coupling's effect on the formation energy.", "The hull is built from a list of measured and predicted phases of these elements, in the same method. Most of those were relaxed by a learned potential and then loosely by DFT, which in a few left the potential's cell as it was.", "In our tests the cohesive energies of 22 transition metals missed by 0.4 eV per atom on average, and a compound carries its elements' errors in proportion.", "The states at the Fermi level are averaged over about 0.1 eV.", "A label such as La1 counts that element's sites, in the structure's order.", "Our list of phases has no other structure of this formula, so none was compared."], "structure": {"cell": {"a": 6.824, "b": 8.623, "c": 6.854, "beta": 90.6}, "sites": [["La", "2m", 0.2776, 0, 0.6688], ["La", "2n", 0.2857, 0.5, 0.6593], ["La", "4o", 0.2242, 0.239, 0.1656], ["Ru", "1a", 0, 0, 0], ["Ir", "2l", 0.5, 0.2496, 0.5], ["Pd", "1b", 0, 0.5, 0]], "relaxed_in": "r²SCAN", "before_relaxation": {"source": "a calculated one from the Alexandria database", "space_group": "P2/m", "cell": {"a": 6.782, "b": 8.619, "c": 6.877, "beta": 90.33}, "sites": [["La", "2m", 0.2687, 0, 0.6685], ["La", "2n", 0.2778, 0.5, 0.6596], ["La", "4o", 0.2326, 0.2388, 0.1657], ["Ru", "1a", 0, 0, 0], ["Ir", "2l", 0.5, 0.2497, 0.5], ["Pd", "1b", 0, 0.5, 0]]}}, "values": {"formation_energy_eV_per_atom": -0.537, "energy_above_hull_meV_per_atom": 40, "cohesive_energy_eV_per_atom": 5.21, "band_gap_eV": 0.0, "states_at_fermi_level_per_eV_per_atom": 0.87, "unenhanced_sommerfeld_coefficient_mJ_per_K2_per_mol_of_atoms": 2.04, "density_g_per_cm3": 7.01, "volume_Å3_per_atom": 33.61, "magnetic_order": "none", "formation_energy_with_spin_orbit_eV_per_atom": -0.523, "band_gap_with_spin_orbit_eV": 0.0, "states_at_fermi_level_with_spin_orbit_per_eV_per_atom": 0.87, "dimensions_of_bonding": 3, "is_polar": false, "nearest_neighbours_Å": {"La–Ru": 2.8, "La–Ir": 2.83, "La–Pd": 2.94}, "neighbours": {"La1": "2 Ir at 2.88 Å, 1 Ru at 2.97 Å and 9 La at 3.84 to 4.16 Å", "La2": "2 Ir at 2.83 Å, 1 Pd at 3.06 Å and 1 La at 3.67 Å", "La3": "1 Ru at 2.80 Å, 1 Pd at 2.94 Å, 1 Ir at 2.95 Å and 9 La at 3.79 to 4.20 Å", "Ru": "6 La (4 at 2.80 and 2 at 2.97 Å) [octahedron, angles 85 to 95°]", "Ir": "6 La (2 at 2.83, 2 at 2.88 and 2 at 2.95 Å) [octahedron, angles 81 to 98°]", "Pd": "6 La (4 at 2.94 and 2 at 3.06 Å) [octahedron, angles 80 to 100°]"}, "lowest_mixture_of_other_formulas": [{"formula": "La7Ir3", "space_group": "P6_3mc", "share_of_atoms": 0.556, "formation_energy_eV_per_atom": -0.635, "structure_is_from": "the Materials Project"}, {"formula": "La2Ru", "space_group": "Pnma", "share_of_atoms": 0.208, "formation_energy_eV_per_atom": -0.319, "structure_is_from": "OQMD"}, {"formula": "LaPd", "space_group": "Cmcm", "share_of_atoms": 0.167, "formation_energy_eV_per_atom": -0.844, "structure_is_from": "the Materials Project"}, {"formula": "La4Ru", "space_group": "I4_1/amd", "share_of_atoms": 0.069, "formation_energy_eV_per_atom": -0.244, "structure_is_from": "Alexandria"}], "energy_above_that_mixture_meV_per_atom": 40}, "notes_on_the_results": {"notes": ["The formation energy is relative to double hcp La, hcp Ru, fcc Ir and fcc Pd (ferromagnetic in r²SCAN, unlike the real metal; the moments lower that metal by about 10 meV per Pd atom).", "No lower state came from starting with parallel or opposed spins."]}, "run_times": {"relaxation_and_ground_state": ["The learned potential PET-MAD, first guess at the structure, which DFT may not use (12 atoms): 20 s on 4 vCPUs (Intel Xeon).", "Our DFT code, r²SCAN single point, 2 runs (12 atoms): 18 s (90 k-points, light settings) and 48 s (36 k-points, spin-polarised) on 4 vCPUs (AMD EPYC).", "Our DFT code, r²SCAN single point, 10 runs (12 atoms): from 16 s to 45 s (both of those: 90 k-points, spin-polarised, light settings) on 16 vCPUs, summing to 5.0 min.", "Our DFT code, r²SCAN relaxation (12 atoms, 96 k-points, 7 steps): 48 s on 16 vCPUs (Intel Xeon).", "Our DFT code, r²SCAN single point with band energies (12 atoms, 108 k-points, bands at 186 k-points): 43 s on 16 vCPUs (Intel Xeon).", "Our DFT code, r²SCAN single point with density of states (12 atoms, 54 k-points, 432-point k-mesh for the density of states): 18 s on 16 vCPUs (Intel Xeon).", "Our DFT code, r²SCAN+SOC single point with density of states (12 atoms, 54 k-points, 432-point k-mesh for the density of states): 2.1 min on 16 vCPUs (Intel Xeon).", "Together these used 2.5 vCPU-hours."]}}